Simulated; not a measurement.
{"series": "A molecule breaks one of a surface atom's bonds (the etchant: F₂; the proton's relay: none; the surface: Ge(100)-(2×1), with one F on each dimer atom; the site: 1; the atom's end groups at first: F; the kind of bond: one to the solid; the earlier steps' gas: F₂)", "what_changes": "the number of earlier steps on that atom, and where an atom has unlike bonds the one that breaks", "about": "These values are gathered from the members' own records, and the series may have further members that aren't given here. A pair of members is compared in the methods that have both. The methods disagree on it if two put it in opposite orders, each by more than any stated margin, and it's otherwise too close to tell if one is within that margin. Signs are counted likewise. A percentage is null where the mean size is within the margin. Agreement between methods doesn't show that they're right.", "quantities": [{"quantity": "the reaction energy, in eV", "methods_and_checks": ["Plane-wave PAW DFT on slabs in VASP 6.6.1, with no zero-point terms. A learned potential proposed the structures, r²SCAN+rVV10 converged them, and any other method is a single point on those. Where 17 saddles from the same search were set against experiments, mostly for small molecules on silicon and metals, r²SCAN+rVV10's energy from the gas was off by 0.38 eV on average (70% of their mean size), and too low in 16. Against seven measured activation energies of eliminations from silanes, halodisilanes and germanes in the gas, r²SCAN+rVV10 with zero-point terms was off by 0.18 eV on average (8%), and missed our mark on the changes between like reactions (0.28 eV off, or about 100% of their mean size). On those molecules ωB97M-V (7%) and CCSD(T) (5%) met our marks. The highest step of one atom's removal didn't predict the measured activation energies of eight whole etches of Si and SiO₂, and missed our mark. Three of those, all by halogens or their atoms, had a stage for which no path to a stable product was found, and the other five were off by 0.8 eV on average (about 80%). These checks, and any counts of repeated searches, are from calculations in our DFT code, another code. The quickest 26 of 28 steps that were searched afresh in both codes had the same sort of outcome, though in one a search found only a part of the path. Their r²SCAN+rVV10 barriers and other energies differed by a mean 0.018 eV (under 2%), and by at most 0.05 eV but for two reaction energies (0.13 and 0.28 eV), whose searches probably found different products. The other 2 weren't compared. RPBE has no dispersion term, so can put a state that dispersion binds, as it does a large adsorbed molecule, far too high. The methods' agreement is therefore also counted without it."], "members": [{"member": "0, (*Ge)₂(*GeF)GeF, bond to *Ge (a back bond)", "note": "Its own record lists a doubt. A search for the etchant's first reaction there has a record of its own.", "r²SCAN+rVV10": -5.81, "HSE06-D3(BJ)": -5.47, "rev-vdW-DF2": -5.49, "RPBE": -4.91}, {"member": "0, (*Ge)₂(*GeF)GeF, bond to *GeF (a dimer bond)", "note": "Its own record lists a doubt. A search for the etchant's first reaction there has a record of its own.", "r²SCAN+rVV10": -6.86, "HSE06-D3(BJ)": -6.58, "rev-vdW-DF2": -6.42, "RPBE": -5.74}, {"member": "2, (*Ge)GeF₃, bond to *Ge (a back bond)", "note": "Its own record lists a doubt. A search for the etchant's first reaction there has a record of its own. Earlier steps left its group in a pit, and the value includes the relief of any strain there.", "r²SCAN+rVV10": -5.21, "HSE06-D3(BJ)": -5.25, "rev-vdW-DF2": -5.11, "RPBE": -5.84}], "agreement": {"margin": 0.03, "all methods but RPBE": {"on_each_member's_sign": {"agree": 3, "disagree": 0}, "on_each_pair's_order": {"agree": 3, "disagree": 0}}, "all methods": {"on_each_member's_sign": {"agree": 3, "disagree": 0}, "on_each_pair's_order": {"agree": 1, "disagree": 2}}, "HSE06-D3(BJ) against r²SCAN+rVV10": {"on_each_member's_sign": {"agree": 3, "disagree": 0}, "on_each_pair's_order": {"agree": 3, "disagree": 0}, "mean_difference": 0.193, "mean_absolute_difference_as_percent_of_the_mean_size": 3.7, "mean_absolute_difference_in_changes_between_members_as_percent_of_their_mean_size": 23.0}, "rev-vdW-DF2 against r²SCAN+rVV10": {"on_each_member's_sign": {"agree": 3, "disagree": 0}, "on_each_pair's_order": {"agree": 3, "disagree": 0}, "mean_difference": 0.287, "mean_absolute_difference_as_percent_of_the_mean_size": 4.8, "mean_absolute_difference_in_changes_between_members_as_percent_of_their_mean_size": 20.6}, "RPBE against r²SCAN+rVV10": {"on_each_member's_sign": {"agree": 3, "disagree": 0}, "on_each_pair's_order": {"agree": 1, "disagree": 2}, "mean_difference": 0.463, "mean_absolute_difference_as_percent_of_the_mean_size": 14.8, "mean_absolute_difference_in_changes_between_members_as_percent_of_their_mean_size": 106.1}}}]}